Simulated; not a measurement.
{"formula": "Y2CuScTe5", "space_group": "Cmc2_1", "property": "Bader charges", "method": {"name": "r²SCAN+rVV10, with Bader's analysis of the density", "program": "our DFT code", "known_error": "In our tests on over 100 crystals, our DFT code's and VASP's mean charges of an element differed by 0.01 e in the median, and by about 0.3 e at most, in perchlorates, where our DFT code's match a calculation with all the electrons."}, "notes": ["Sites are numbered by element in the order of the structure's list, and are given only where an element's atoms differ by 0.05 e or more.", "A Bader charge is not an oxidation state: in a salt it's usually smaller, and in an alloy it also counts how the atoms share the space.", "Our own script averages the atoms' charges, and gives any maximum of the density on a bond between two like atoms of a non-metal or metalloid to those atoms.", "The values leave out spin–orbit coupling.", "The remaining notes are on the crystal's structure and ground state.", "r²SCAN+rVV10 puts Cu's and Ag's filled d levels too high, so such a compound's gap is typically 0.6 to 1.1 eV too narrow, and can close."], "caution": "The crystal's structure or ground state is in some doubt; see the notes after the results.", "structure": {"cell": {"a": 4.165, "b": 18.378, "c": 12.677}, "sites": [["Y", "4a", 0, 0.1104, 0], ["Y", "4a", 0, 0.1263, 0.3814], ["Cu", "4a", 0, 0.4269, 0.2269], ["Sc", "4a", 0, 0.1877, 0.6749], ["Te", "4a", 0, 0.0418, 0.6212], ["Te", "4a", 0, 0.2858, 0.0187], ["Te", "4a", 0, 0.3087, 0.3394], ["Te", "4a", 0, 0.3508, 0.6862], ["Te", "4a", 0, 0.4994, 0.8984]], "relaxed_in": "r²SCAN+rVV10", "starting_structure": "a calculated one from the Alexandria database"}, "values": {"mean_charges_e": {"Y": 1.84, "Cu": 0.08, "Sc": 1.63, "Te": -1.08}, "charges_of_unlike_sites_e": {"Te1": -0.81, "Te2": -1.19, "Te3": -1.09, "Te4": -1.24, "Te5": -1.06}, "mean_basin_volumes_Å3": {"Y": 16.8, "Cu": 15.1, "Sc": 11.5, "Te": 36.5}}, "ground_state": {"method": "r²SCAN+rVV10", "program": "our DFT code", "energy_above_hull_meV_per_atom": 45, "magnetic_order": "none"}, "notes_on_the_results": {"notes": ["The remaining notes are on the crystal's structure and ground state.", "The ground state's band edges weren't searched for again with spin–orbit coupling, so its gap with that may be too wide."]}, "run_times": {"this_property": ["Our DFT code, r²SCAN+rVV10 single point with Bader charges (18 atoms, 80 k-points): 28 s on 16 vCPUs (AMD EPYC)."]}}